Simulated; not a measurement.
{"material": "amorphous B₅₆Zn₂₁Si₁₅K₈ oxide", "family": "silicate glasses and oxynitrides", "design": {"base": "B", "second": "Si", "second_percent": 15, "third": "Zn", "third_percent": 21, "fourth": "K", "fourth_percent": 8, "nitrogen": 0}, "nominal_atomic_percent": {"B": 23.43, "K": 3.35, "O": 58.16, "Si": 6.28, "Zn": 8.79}, "method": "The learned potential PET-MAD-S 1.6 cooled 6 melts of about 100 atoms (starting temperature 2600 to 3400 K) at 71 to 95 K/ps, with its pressure corrected to DFT's, to 45% of their starting temperature, and then to 300 K in a few ps. r²SCAN+rVV10 then relaxed each glass's atoms and volume at 0 K. Springs kept the hot anions from pairing. So fast a quench leaves more disorder than a real glass has, and the composition may really crystallise or unmix. VASP then calculated the cells in r²SCAN+rVV10 at one k-point, without spin. A cell counts as relaxed if no force is over 0.15 eV/Å. A learned potential proposes how the ions follow a strain or a field, and directions in which it slides are pinned. That can leave one cell's modulus a fifth too high. The moduli are Voigt's averages, an upper bound. Neighbours are counted within 1.32 times the cation's usual distance to its three nearest anions, and their means are over the cations. The mean bond length averages each kind of bond's median. The formation energy is from the elements' crystals and molecules, whose runs had their own cutoff and k-meshes, with no correction. The electrons' responses are plain r²SCAN's. The spectrum is of independent electrons on a finer mesh, with the empty bands raised by HSE06's shift. Tauc's line is fitted where α is 30,000 to 200,000 per cm, and no gap is given where it ends well below the cells' lowest transitions. The index is at 633 nm, from ε∞ in a finite field, with that spectrum's dispersion.", "check_against_measurements": {"summary": "Against measurements on dense films and bulk glasses of oxides and oxynitrides, this method's mean error, and its root-mean-square error in a change, were: density 1% low and 5% (45 cases); Young's modulus 18% low and 21% (29 cases); index 1% high and 3% (34 cases); dielectric constant κ 3% low and 37% (76 cases); Tauc gap 13% low and 23% (31 cases, and 1 with no value). Over amorphous materials of all sorts, they were 1% high and 2% for 50 bond lengths, and 1% high and 13% for 53 coordination numbers. No formation energy or thermal conductivity was compared.", "properties": {"density": {"bar": "met", "least_change_taken_as_resolved": "12%"}, "Young's modulus": {"bar": "missed, with an error in a change of 21% (23% among films), against a bar of 11% and 64% for predicting no change", "least_change_taken_as_resolved": "26%"}, "refractive index": {"bar": "missed, with an error in a change of 4.1% among films, against a bar of 3.5% and 19% for predicting no change", "least_change_taken_as_resolved": "7%"}, "dielectric constant κ": {"bar": "missed, with an error in a change of 37% (45% among films), against a bar of 15% and 90% for predicting no change", "least_change_taken_as_resolved": "57%"}, "Tauc gap": {"bar": "missed, with an error in a change of 23%, against a bar of 9% and 39% for predicting no change", "least_change_taken_as_resolved": "26%"}, "mean bond length": {"bar": "missed, with an error in a change of 2.7% among films, against a bar of 2% and 22% for predicting no change", "least_change_taken_as_resolved": "4%"}, "mean coordination number": {"bar": "missed, with an error in a change of 13% (15% among films), against a bar of 10% and 69% for predicting no change", "least_change_taken_as_resolved": "17%"}}}, "density_g_per_cm3": {"mean": 2.71, "standard_error": 0.029, "cells": 6}, "youngs_modulus_gpa": {"mean": 41.268, "standard_error": 2.118, "cells": 6}, "refractive_index": {"mean": 1.566, "standard_error": 0.007, "cells": 4}, "static_dielectric_constant": {"mean": 5.882, "standard_error": 0.289, "cells": 4}, "tauc_gap_ev": {"mean": 5.525, "standard_error": 0.113, "cells": 4}, "mean_coordination": {"mean": 3.856, "standard_error": 0.041, "cells": 6}, "mean_bond_length_angstrom": {"mean": 1.809, "standard_error": 0.009, "cells": 6}, "formation_energy_ev_per_atom": {"mean": -2.424, "standard_error": 0.01, "cells": 6}, "reuss_lower_bound_on_youngs_modulus_gpa": 31.356, "neighbours": {"B": {"O": {"number": 3.1, "median_distance_angstrom": 1.376}}, "K": {"O": {"number": 8.05, "median_distance_angstrom": 2.91}}, "O": {"B": {"number": 1.251, "median_distance_angstrom": 1.376}, "K": {"number": 0.464, "median_distance_angstrom": 2.91}, "Si": {"number": 0.427, "median_distance_angstrom": 1.622}, "Zn": {"number": 0.637, "median_distance_angstrom": 1.983}}, "Si": {"O": {"number": 4.0, "median_distance_angstrom": 1.622}}, "Zn": {"O": {"number": 4.17, "median_distance_angstrom": 1.983}}}, "spectrum": {"note": "Near and below the gap it includes the defect states that so fast a quench leaves.", "photon_energy_ev": [4.5, 5.0, 5.5, 6.0, 6.5, 7.0, 7.5, 8.0, 8.5], "epsilon_2": [0.0, 0.002, 0.017, 0.076, 0.154, 0.238, 0.356, 0.536, 0.743]}, "notes_on_the_results": {"remarks": ["HSE06's highest filled and lowest empty levels at Γ, which may be a defect's, lie 5.09, 5.05, 5.28, 5.25 eV apart in the cells. It puts the six levels on each side of the gap 1.30 eV further apart, on average, than r²SCAN does.", "Tauc's line is fitted to the cells' mean r²SCAN spectrum of independent electrons, raised by that much, where α is 30,000 to 200,000 cm⁻¹. α first reaches 10,000 cm⁻¹ at 5.95 eV and 100,000 cm⁻¹ at 7.75 eV.", "The cells' own indices are 1.581, 1.553, 1.574, 1.557, and those cells' mean density is 2.736 g/cm³."]}, "run_times": ["melt and quench on the learned potential PET-MAD-S 1.6 (with VASP's single points, to correct its pressure), 6 runs (98 to 102 atoms): 7,270 to 8,060 s each on 4 vCPUs (AMD EPYC).", "r²SCAN+rVV10 relaxation in VASP, 6 runs (98 to 102 atoms): 639 to 3,858 s each on 16 vCPUs (AMD EPYC, Intel Xeon).", "r²SCAN response to a field in VASP, 4 runs (98 to 102 atoms): 689 to 2,084 s each on 16 vCPUs (AMD EPYC, Intel Xeon).", "r²SCAN+rVV10 force constants in VASP, 4 runs (98 to 102 atoms): 929 to 1,982 s each on 16 vCPUs (AMD EPYC, Intel Xeon).", "r²SCAN+rVV10 elastic constants in VASP, 6 runs (98 to 102 atoms): 1,375 to 2,979 s each on 16 vCPUs (AMD EPYC, Intel Xeon).", "HSE06 levels in VASP, 4 runs (98 to 102 atoms): 129 to 182 s each on 16 vCPUs (AMD EPYC, Intel Xeon).", "r²SCAN optical spectrum in VASP, 4 runs (98 to 102 atoms): 469 to 864 s each on 16 vCPUs (AMD EPYC, Intel Xeon)."]}